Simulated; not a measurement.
{"material": "amorphous Al₅₂B₂₅Si₂₃ oxide", "nominal_atomic_percent": {"Al": 19.89, "B": 9.56, "O": 61.76, "Si": 8.8}, "how_its_cells_were_made": "The learned potential PET-MAD-S 1.6 cooled 6 melts of about 102 atoms (starting temperature 3900 to 4300 K) at 110 to 120 K/ps, with its pressure corrected to DFT's, to 45% of their starting temperature, and then to 300 K in a few ps. VASP, in r²SCAN+rVV10 without spin, then relaxed each glass's atoms and volume at 0 K. Springs kept the hot anions from pairing. So fast a quench leaves more disorder than a real glass has, and the composition may really crystallise or unmix.", "cell": "Number 5 of 6. One cell's values scatter about the glass's.", "atoms_in_the_cell": {"Al": 20, "B": 10, "O": 63, "Si": 9}, "structure": {"method": "A learned potential's quench, last relaxed in r²SCAN+rVV10 by our DFT code.", "cubic_cell_side_angstrom": 10.67, "positions_angstrom": {"Al": [[8.39, 0.59, 8.91], [5.33, 3.7, 2.14], [2.37, 3.87, 0.86], [8.11, 7.82, 5.23], [7.64, 8.82, 2.22], [2.65, 1.59, 10.18], [5.73, 0.51, 3.12], [3.86, 6.02, 2.57], [10.31, 8.48, 3.95], [0.23, 6.74, 6.43], [5.39, 3.77, 6.51], [1.85, 8.77, 6.18], [1.79, 2.21, 4.75], [2.53, 10.12, 3.76], [9.57, 9.53, 7.26], [5.38, 10.43, 9.86], [6.61, 10.51, 6.21], [3.44, 6.16, 6.88], [5.99, 7.53, 8.5], [8.06, 0.38, 0.81]], "B": [[1.06, 1.47, 2.1], [0.07, 4.86, 1.99], [3.96, 1.33, 6.27], [7.34, 3.01, 0.24], [2.24, 4.01, 8.66], [4.55, 8.8, 4.51], [1.71, 4.9, 3.69], [8.43, 6.45, 9.0], [8.8, 1.5, 6.81], [0.19, 0.65, 10.54]], "O": [[4.13, 2.61, 6.64], [5.26, 2.08, 2.67], [8.14, 2.2, 1.13], [2.95, 4.93, 8.0], [2.36, 9.43, 2.11], [1.15, 0.87, 9.67], [4.8, 7.42, 4.06], [7.12, 10.55, 2.21], [1.02, 4.89, 1.03], [4.61, 9.91, 3.55], [7.48, 1.05, 7.36], [1.63, 1.04, 3.34], [8.5, 8.71, 3.72], [2.02, 2.13, 1.19], [9.42, 4.48, 1.67], [9.19, 7.09, 9.97], [2.25, 3.71, 4.05], [3.19, 8.9, 4.94], [0.45, 8.85, 10.55], [6.45, 4.18, 7.82], [0.88, 9.46, 4.75], [6.57, 3.33, 5.35], [0.35, 4.98, 3.33], [4.13, 0.9, 9.81], [10.41, 5.15, 6.74], [0.22, 8.42, 7.16], [0.6, 2.66, 5.94], [8.97, 9.45, 8.93], [2.89, 9.43, 7.43], [2.96, 1.0, 5.38], [5.79, 6.96, 10.07], [7.04, 0.37, 10.04], [9.52, 0.79, 10.34], [6.42, 3.8, 0.73], [7.76, 2.79, 9.61], [4.0, 7.13, 1.31], [9.09, 3.03, 7.47], [9.72, 0.64, 7.49], [10.52, 2.22, 2.36], [0.51, 0.24, 1.25], [4.71, 5.34, 5.84], [3.8, 4.42, 1.63], [6.57, 7.58, 1.85], [2.76, 3.39, 9.83], [8.85, 1.69, 5.46], [4.54, 7.45, 7.43], [6.66, 0.8, 4.67], [4.83, 0.34, 6.77], [8.67, 9.27, 0.81], [0.99, 3.55, 8.36], [8.13, 2.96, 3.44], [8.66, 5.11, 8.98], [5.64, 9.37, 8.34], [7.04, 6.49, 5.16], [5.2, 9.31, 0.45], [5.41, 5.15, 3.3], [9.82, 7.26, 5.15], [8.08, 9.3, 6.28], [7.63, 7.09, 8.09], [1.98, 6.92, 6.26], [5.49, 9.04, 5.72], [0.03, 8.3, 2.31], [2.46, 6.01, 3.56]], "Si": [[4.45, 9.26, 7.13], [9.14, 3.0, 2.21], [5.6, 6.11, 4.62], [7.88, 3.86, 8.38], [0.02, 3.62, 7.05], [9.52, 8.62, 10.23], [5.36, 7.74, 0.76], [7.52, 2.24, 4.72], [0.96, 9.23, 1.41]]}}, "density": {"method": "The volume that VASP's r²SCAN+rVV10 gave after the learned potential's quench.", "known_error": "It was 4% from the measured density (root mean square) in 45 oxide glasses and dense films.", "g_per_cm3": 2.61}, "thermal_conductivity": {"method": "Calculated by the harmonic theory of Allen and Feldman, in r²SCAN+rVV10 without spin, by our plane-wave PAW DFT code. That relaxed the cell's atoms again at its volume, to 0.003 eV/Å, and found its force constants by perturbation theory, at 500 eV and Γ. They were interpolated to 4×4×4 wavevectors, with the long-ranged forces of the Born charges. A mode's diffusivity sums its couplings to the others by the heat flux, and we gave that sum's delta function a Gaussian's standard deviation of 1.6 meV, which is four spacings of the lower half of the modes. The modes have Bose–Einstein statistics, and the structure is frozen at every temperature. Anharmonicity, the long free paths of sound waves, any electrons' heat and a film's interfaces are left out.", "known_error": "It usually reads low, and it failed its check on films. For about 55 bulk oxide glasses at room temperature, it gave a median 0.8 of the measured value, and 0.65 to 1.1 for eight in ten. About a quarter of those were measured as diffusivities, which we multiplied by our own heat capacities. For 19 oxide and nitride films the median was 0.8 too, but that range was 0.5 to 1.6, and it predicted the changes between one laboratory's films no better than assuming none. In–Zn and In–Ga–Zn oxides read 0.45 to 0.75, and no oxide of Hf or Zr could be checked. Other temperatures are nearly unchecked, and the cold values can be much lower still, as Si₃N₄'s was at 100 K.", "at_300_k_w_per_m_k": 0.955, "along_x_y_and_z_at_300_k_w_per_m_k": [0.958, 0.919, 0.989], "by_temperature_w_per_m_k": {"100 K": 0.412, "150 K": 0.609, "200 K": 0.759, "250 K": 0.871, "300 K": 0.955, "400 K": 1.07, "500 K": 1.14, "600 K": 1.18}}, "dielectric_response": {"method": "Perturbation theory in r²SCAN+rVV10 by our DFT code, on a shifted 2×2×2 mesh, with the ions' part from the harmonic modes at Γ. One soft mode can dominate that part in a cell.", "known_error": "These weren't themselves checked against measurements. In 356 oxide cells both constants were a median 2% above those of a method in VASP, whose static constant erred by about 25% against measured oxides. That one was 1.6 to 1.8 times too high for five of nine films with much La or Zr, and only 0.4 to 0.6 of the four highest measured constants, those of Nb₂O₅, SrTa₂O₆, LaLuO₃ and a bismuth borate.", "electronic_dielectric_constant": 2.48, "static_dielectric_constant": 5.88, "mean_born_charges_e": {"Al": 2.72, "B": 2.26, "O": -1.68, "Si": 3.2}}, "run_times": ["r²SCAN+rVV10 relaxation, perturbation theory with a field and Allen–Feldman sums in our DFT code (102 atoms): 427 s on 16 vCPUs (AMD EPYC)."]}